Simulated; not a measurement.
{"subject": "A step of wet etching: the Si–Ge bond of SiH₂(GeH₃)–GeH₃, attacked in water by H₂O₂, as an oxidant, with 3 further water molecules", "context": "The cluster is a free molecule that stands for one site of SiGe, with no lattice to hold it. The etchant is met in peroxide baths. Clusters and etchants are crossed systematically, so this needn't be a workable etch, and one step's rate isn't a film's etch rate.", "cluster_smiles": "[GeH3][SiH2:1][GeH3:2]", "etchant_smiles": "[OH:3][OH:4]", "numbered_atoms": "1 is the centre, 2 leaves it, and 3 or an atom like it attacks, and parts from 4. Protons on N, O, S and halogens are free to move, so the names are of the starting forms.", "total_charge": 0, "method": {"search": "A learned potential (OrbMol-v2), with a correction for the solvent that we fitted to DFT, searched at random for the complexes, intermediates and saddles, with protons passing directly or by way of the other molecules. It kept only paths on which the named etchant breaks the named bond, though a water may bind the centre too, and which leave the cluster's other bonds whole. So an attack by another of the molecules, on another bond or on a capping group may be faster. Most of that search ran on a quicker network that we taught to copy the potential, which then refined the lowest. All structures are closed shells, so no path by way of radicals, or of the solid's own electrons and holes, was searched.", "structures_and_vibrations": "B3LYP-D4 in PySCF, in a C-PCM continuum of water with SMD's radii (but at least 2 Å for metals), then converged the lowest candidates, followed each saddle downhill to both its ends by relaxations in short steps, and gave the vibrations, by differences of its forces. Its basis is def2-SVP on H to F, and def2-TZVP on heavier atoms without the main groups' f functions, with diffuse functions on N, chalcogens and halogens. Every structure, vibration and energy here is from DFT or beyond. ", "energies": "Final energies are single points by PySCF, in the def2-TZVPD basis with density fitting, in SMD's continuum of water at 25 °C, with SMD18's radii for Br and I and at least 2 Å for each metal. Elements past Kr have def2's scalar-relativistic core potentials, and there is no other relativity, no spin–orbit coupling and no counterpoise correction. The second continuum is C-PCM, with 1.2 times the van der Waals radii (1.32 Å for H, and at least 2.4 Å for metals) and no surface tensions. The values in a vacuum are on the same structures. There most ions with two or more negative charges don't bind their last electrons, which only the basis holds in. CCSD(T) is a composite estimate of its basis limit in a vacuum, with ωB97M-V's solvation energy added: Hartree–Fock in quadruple zeta, MP2's correlation extrapolated from triple and quadruple zeta (both by PySCF), and Psi4's DLPNO-CCSD(T) less its local MP2 in triple zeta, with its normal cut-offs, but for a tight one on pairs and looser ones on triples. The bases are jun-cc-pV(n+d)Z for H, B to F and Al to Cl, cc-pwCVnZ for the d block, and aug-cc-pwCVnZ less its highest diffuse shell for the heavier p block, with core potentials from Cu on. The d block's outer cores and the heavier p block's d shells are correlated, and other cores are frozen. On 14 small reactions of ours, the local approximation was 0.014 eV (0.6% of their mean size) from canonical CCSD(T) on average, and at most 0.04 eV (3%), and bound every complex a little too weakly.", "charges_and_bond_orders": "Charges, Wiberg's bond orders (both in intrinsic atomic orbitals) and frontier levels are ωB97M-V's in SMD. Atoms are numbered by their lines in that point's own structure, and angles are in degrees.", "free_energies": "A free energy adds to each method's energy the zero-point and thermal terms of a rigid rotor and harmonic oscillator, with Grimme's free-rotor entropy for soft modes, at 1 mol/L. Each state is the lowest arrangement that was found for it, with no symmetry number or entropy of conformers, so values are for one bond. Changes of conformer and of hydrogen bonds, the moves of protons away from an intermediate's centre or within the reactants' and products' complexes, and a metal's uptake of water are all taken to be fast.", "barriers_and_rates": "The barrier is the largest rise in free energy along the path, from the separate reactants, their complex, or any intermediate that is reached before that rise's top. B3LYP-D4, with estimated thermal terms, judges which minima off the path are so reached. But where such a minimum seemed deep enough to raise the barrier, and its way in lay within about 30 kJ/mol of that top, ωB97M-V at 25 °C settles it for all methods. Every method's barrier is along the path that is lowest by ωB97M-V, which needn't be its own lowest. Rates are Eyring's, with no tunnelling or recrossing. The continuum is that of pure water at 25 °C at every temperature, which is a rough stand-in for a hot or concentrated bath, and its own entropy is counted in the energy. Bringing molecules together costs a gas's entropy here, so a barrier from the separate reactants probably grows too fast with temperature, by roughly 15 kJ/mol in 100 K, and these rates give no reliable activation energy."}, "known_errors": "These calculations missed their check against measurements, in every method. On 31 measured rates of molecules in water, ωB97M-V's barriers are 13 kJ/mol (17%) off on average, which is over a hundredfold in rate. It orders 49 of 53 clearly different pairs of molecules' rates rightly, but its differences are about as far off as the measured ones are large. Against 19 etch rates of Si, Ge and their compounds, each taken as one site's barrier, it's 27 kJ/mol (30%) off, and orders only 16 of 21 clear pairs rightly, so it doesn't predict selectivities. Its 22 activation energies are 30 kJ/mol (51%) too low on average. No molecule tested an oxidation, fluoride's attack on Si, or any bond of Si or Ge but Si–O, and nothing tested HfO₂, ZrO₂, a low-k film or any III–V compound but AlN. For bonds of Ge, ωB97M-V rightly makes SiGe slower than Si in TMAH, but with a barrier 40 kJ/mol (46%) too high. That of Ge in H₂O₂ is 57 (83%) too high, which wrongly makes it slower than Si there, though it really etches far faster. In our oxidations by peroxides, ωB97M-V is on average 14 kJ/mol (about 12% of the barrier) above CCSD(T) at 100 highest saddles whose O–O is over 1.7 Å, by up to 49, but on average level with it at 292 shorter ones. So a barrier with a long O–O is probably too high, and its choice between two mechanisms with unlike O–O lengths is unreliable. The products' complex is the lowest oxidised form that was found, which may lie further steps beyond the last saddle. In our own tests, three new searches in place of the one, with an earlier and less thorough way of following them up, moved 102 barriers by 4 kJ/mol (6%) on average, 13 of them by over 10, and by at most 26. Converging and vibrating the structures again in a triple-zeta basis on every atom moved 21 smaller cases' barriers by 1.2 kJ/mol (1.4%) on average, and by at most 4. The forces leave out the grid's response. Adding it, on a finer grid, moved 34 structures' free energies by 0.3 kJ/mol on average (0.4% of a typical barrier), and by at most 3.", "separate_reactants": {"about": "The zero of every level is the cluster alone at 1 mol/L, and the etchant together with its waters at 1 mol/L, each in the continuum.", "cluster": {"centre": "Si2", "centre's_charge": 0.28, "centre's_neighbours": [{"atoms": "Si2–Ge3", "group": "GeH₃, which leaves", "length_ang": 2.39, "bond_order": 1.0, "charge": 0.23}, {"atoms": "Si2–Ge1", "group": "GeH₃", "length_ang": 2.391, "bond_order": 1.0, "charge": 0.23, "angle_from_the_leaving_atom": 111}, {"atoms": "Si2–H7", "group": "H", "length_ang": 1.488, "bond_order": 0.96, "charge": -0.12, "angle_from_the_leaving_atom": 110}, {"atoms": "Si2–H8", "group": "H", "length_ang": 1.488, "bond_order": 0.96, "charge": -0.12, "angle_from_the_leaving_atom": 109}], "highest_filled_eV": -9.557, "lowest_empty_eV": 1.316}, "etchant_with_its_waters": {"molecules": "H₂O₂ + 3 H₂O", "highest_filled_eV": -10.452}}, "mechanism": "oxidation in several steps", "lowest_path_found": [{"point": "the reactants' complex", "molecules": "Ge₂SiH₈ + H₂O₂ + 3 H₂O", "free_energy_at_25_C_kJ_per_mol": {"ωB97M-V": 30.6, "PBE0-D3(BJ)": 29.3, "r²SCAN-D4": 30.8, "LC-ωPBE-D3(BJ)": 29.2, "CCSD(T)": 34.3, "ωB97M-V in C-PCM": 46.5}, "energy_without_thermal_terms_by_ωB97M-V_kJ_per_mol": -23.7, "centre": "Si2", "centre's_charge": 0.28, "centre's_neighbours": [{"atoms": "Si2–Ge3", "group": "GeH₃, which leaves", "length_ang": 2.391, "bond_order": 1.0, "charge": 0.23}, {"atoms": "Si2–Ge1", "group": "GeH₃", "length_ang": 2.39, "bond_order": 1.0, "charge": 0.23, "angle_from_the_leaving_atom": 110}, {"atoms": "Si2–H12", "group": "H", "length_ang": 1.488, "bond_order": 0.96, "charge": -0.11, "angle_from_the_leaving_atom": 110}, {"atoms": "Si2–H13", "group": "H", "length_ang": 1.485, "bond_order": 0.96, "charge": -0.12, "angle_from_the_leaving_atom": 110}]}, {"point": "saddle 1", "what": "Between the two ends of its descents, Si2–O4 forms, H17 moves from O4 to O7 and H21 moves from O7 to O6.", "unstable_mode_per_cm": "498i", "that_mode_mostly_changes": ["O7–H21", "O6–H21"], "free_energy_at_25_C_kJ_per_mol": {"ωB97M-V": 101.3, "PBE0-D3(BJ)": 93.1, "r²SCAN-D4": 80.7, "LC-ωPBE-D3(BJ)": 105.9, "CCSD(T)": 113.6, "ωB97M-V in C-PCM": 106.7}, "energy_without_thermal_terms_by_ωB97M-V_kJ_per_mol": 56.3, "note": "By ωB97M-V, with the thermal terms, it lies under a neighbouring minimum, and so is no barrier from that side.", "centre": "Si2", "centre's_charge": 0.53, "centre's_neighbours": [{"atoms": "Si2–Ge3", "group": "GeH₃, which leaves", "length_ang": 2.409, "bond_order": 0.93, "charge": 0.16}, {"atoms": "Si2–Ge1", "group": "GeH₃", "length_ang": 2.52, "bond_order": 0.78, "charge": 0.03, "angle_from_the_leaving_atom": 93}, {"atoms": "Si2–O4", "group": "O(O)", "length_ang": 1.957, "bond_order": 0.33, "charge": -0.5, "hydrogen_bonds_accepted": 2, "angle_from_the_leaving_atom": 86}, {"atoms": "Si2–H12", "group": "H", "length_ang": 1.489, "bond_order": 0.91, "charge": -0.16, "angle_from_the_leaving_atom": 121}, {"atoms": "Si2–H13", "group": "H", "length_ang": 1.493, "bond_order": 0.91, "charge": -0.17, "angle_from_the_leaving_atom": 122}], "other_changing_bonds": [{"atoms": "O6–H21", "length_ang": 1.174, "bond_order": 0.45}, {"atoms": "O7–H17", "length_ang": 1.022, "bond_order": 0.67}, {"atoms": "O7–H21", "length_ang": 1.249, "bond_order": 0.38}]}, {"point": "intermediate 1", "what": "an adduct", "molecules": "Ge₂SiH₉O₂⁻ + H₃O⁺ + 2 H₂O", "free_energy_at_25_C_kJ_per_mol": {"ωB97M-V": 106.2, "PBE0-D3(BJ)": 99.6, "r²SCAN-D4": 87.6, "LC-ωPBE-D3(BJ)": 108.2, "CCSD(T)": 121.4, "ωB97M-V in C-PCM": 114.8}, "energy_without_thermal_terms_by_ωB97M-V_kJ_per_mol": 56.0, "centre": "Si2", "centre's_charge": 0.42, "centre's_neighbours": [{"atoms": "Si2–Ge3", "group": "GeH₃, which leaves", "length_ang": 2.406, "bond_order": 0.94, "charge": 0.18}, {"atoms": "Si2–Ge1", "group": "GeH₃", "length_ang": 2.394, "bond_order": 0.97, "charge": 0.19, "angle_from_the_leaving_atom": 118}, {"atoms": "Si2–O5", "group": "O(O)", "length_ang": 2.078, "bond_order": 0.26, "charge": -0.51, "hydrogen_bonds_accepted": 2, "angle_from_the_leaving_atom": 83}, {"atoms": "Si2–H12", "group": "H", "length_ang": 1.49, "bond_order": 0.92, "charge": -0.15, "angle_from_the_leaving_atom": 122}, {"atoms": "Si2–H13", "group": "H", "length_ang": 1.544, "bond_order": 0.8, "charge": -0.25, "angle_from_the_leaving_atom": 93}], "imaginary_modes_counted_as_real_per_cm": ["16i"]}, {"point": "saddle 2", "what": "Between the two ends of its descents, Ge3–O5 forms, Si2–Ge3 breaks, O4–O5 breaks and H23 moves from O8 to O4.", "unstable_mode_per_cm": "309i", "that_mode_mostly_changes": ["O4–O5", "Ge3–O5"], "free_energy_at_25_C_kJ_per_mol": {"ωB97M-V": 129.0, "PBE0-D3(BJ)": 115.1, "r²SCAN-D4": 90.6, "LC-ωPBE-D3(BJ)": 145.4, "CCSD(T)": 132.1, "ωB97M-V in C-PCM": 137.3}, "energy_without_thermal_terms_by_ωB97M-V_kJ_per_mol": 79.5, "centre": "Si2", "centre's_charge": 0.61, "centre's_neighbours": [{"atoms": "Si2–Ge3", "group": "GeH₃, which leaves", "length_ang": 2.544, "bond_order": 0.66, "charge": 0.07}, {"atoms": "Si2–Ge1", "group": "GeH₃", "length_ang": 2.401, "bond_order": 0.94, "charge": 0.16, "angle_from_the_leaving_atom": 98}, {"atoms": "Si2–O5", "group": "O(O)", "length_ang": 1.782, "bond_order": 0.53, "charge": -0.55, "hydrogen_bonds_accepted": 1, "angle_from_the_leaving_atom": 75}, {"atoms": "Si2–H12", "group": "H", "length_ang": 1.533, "bond_order": 0.77, "charge": -0.24, "angle_from_the_leaving_atom": 159}, {"atoms": "Si2–H13", "group": "H", "length_ang": 1.513, "bond_order": 0.85, "charge": -0.19, "angle_from_the_leaving_atom": 88}], "other_changing_bonds": [{"atoms": "Ge3–O5", "length_ang": 2.691, "bond_order": 0.13}, {"atoms": "O4–O5", "length_ang": 1.565, "bond_order": 0.87}, {"atoms": "O4–H23", "length_ang": 1.539, "bond_order": 0.18}, {"atoms": "O8–H23", "length_ang": 1.03, "bond_order": 0.65}]}, {"point": "the products' complex", "molecules": "Ge₂SiH₈O + 4 H₂O", "free_energy_at_25_C_kJ_per_mol": {"ωB97M-V": -393.2, "PBE0-D3(BJ)": -374.8, "r²SCAN-D4": -384.3, "LC-ωPBE-D3(BJ)": -387.3, "CCSD(T)": -394.2, "ωB97M-V in C-PCM": -378.0}, "energy_without_thermal_terms_by_ωB97M-V_kJ_per_mol": -454.3, "centre": "Si2", "centre's_charge": 0.88, "centre's_neighbours": [{"atoms": "Si2–Ge3", "group": "GeH₃(O), which leaves", "length_ang": 3.185, "bond_order": 0, "charge": 0.81}, {"atoms": "Si2–Ge1", "group": "GeH₃", "length_ang": 2.397, "bond_order": 0.95, "charge": 0.17}, {"atoms": "Si2–O4", "group": "O(Ge)", "length_ang": 1.653, "bond_order": 0.75, "charge": -0.96, "hydrogen_bonds_accepted": 1}, {"atoms": "Si2–H12", "group": "H", "length_ang": 1.485, "bond_order": 0.92, "charge": -0.15}, {"atoms": "Si2–H13", "group": "H", "length_ang": 1.489, "bond_order": 0.91, "charge": -0.17}]}], "barrier": {"at_25_C_kJ_per_mol": {"ωB97M-V": 129.0, "PBE0-D3(BJ)": 115.1, "r²SCAN-D4": 90.6, "LC-ωPBE-D3(BJ)": 145.4, "CCSD(T)": 132.1, "ωB97M-V in C-PCM": 137.3}, "range_over_the_methods_kJ_per_mol": 54.8, "that_range_as_percent_of_ωB97M-V's_barrier": 42, "by_ωB97M-V_it_runs": "from the separate reactants to saddle 2", "its_parts_by_ωB97M-V_kJ_per_mol": {"energy_in_a_vacuum": 68.5, "the_continuum": 11.0, "zero_point_energy": -2.5, "thermal_enthalpy": -0.5, "minus_T_times_entropy": 52.4}, "the_same_rise_by_the_structures'_B3LYP-D4_kJ_per_mol": 129.5}, "rates": [{"celsius": 25, "barrier_by_ωB97M-V_kJ_per_mol": 129.0, "log10_of_the_rate_per_second_with_1_mol_per_L_of_etchant": {"ωB97M-V": -9.8, "PBE0-D3(BJ)": -7.4, "r²SCAN-D4": -3.1, "LC-ωPBE-D3(BJ)": -12.7, "CCSD(T)": -10.4, "ωB97M-V in C-PCM": -11.3}, "log10_of_the_dilute_rate_constant_from_the_separate_reactants_by_ωB97M-V_L_per_mol_s": -9.8}, {"celsius": 80, "barrier_by_ωB97M-V_kJ_per_mol": 139.2, "log10_of_the_rate_per_second_with_1_mol_per_L_of_etchant": {"ωB97M-V": -7.7, "PBE0-D3(BJ)": -5.7, "r²SCAN-D4": -2.0, "LC-ωPBE-D3(BJ)": -10.2, "CCSD(T)": -8.2, "ωB97M-V in C-PCM": -9.0}}], "another_path": {"mechanism": "oxidation in one step", "points": ["the reactants' complex", {"point": "saddle 3", "what": "Between the two ends of its descents, Si2–O5 forms, Ge3–O5 forms, Si2–Ge3 breaks, O4–O5 breaks, H17 moves from O7 to O4, H19 moves from O6 to O8, H20 moves from O5 to O6 and H24 moves from O8 to O7.", "unstable_mode_per_cm": "344i", "that_mode_mostly_changes": ["O4–O5", "Ge3–O5"], "free_energy_at_25_C_kJ_per_mol": {"ωB97M-V": 135.3, "PBE0-D3(BJ)": 120.3, "r²SCAN-D4": 92.7, "LC-ωPBE-D3(BJ)": 152.3, "CCSD(T)": 141.1, "ωB97M-V in C-PCM": 146.1}, "energy_without_thermal_terms_by_ωB97M-V_kJ_per_mol": 82.2, "centre": "Si2", "centre's_charge": 0.6, "centre's_neighbours": [{"atoms": "Si2–Ge3", "group": "GeH₃, which leaves", "length_ang": 2.552, "bond_order": 0.64, "charge": 0.08}, {"atoms": "Si2–Ge1", "group": "GeH₃", "length_ang": 2.407, "bond_order": 0.94, "charge": 0.15, "angle_from_the_leaving_atom": 98}, {"atoms": "Si2–O5", "group": "O(O)", "length_ang": 1.788, "bond_order": 0.52, "charge": -0.54, "hydrogen_bonds_accepted": 1, "angle_from_the_leaving_atom": 74}, {"atoms": "Si2–H12", "group": "H", "length_ang": 1.515, "bond_order": 0.81, "charge": -0.23, "angle_from_the_leaving_atom": 158}, {"atoms": "Si2–H13", "group": "H", "length_ang": 1.517, "bond_order": 0.85, "charge": -0.2, "angle_from_the_leaving_atom": 86}], "other_changing_bonds": [{"atoms": "Ge3–O5", "length_ang": 2.669, "bond_order": 0.14}, {"atoms": "O4–O5", "length_ang": 1.576, "bond_order": 0.86}, {"atoms": "O6–H19", "length_ang": 1.446, "bond_order": 0.24}, {"atoms": "O7–H24", "length_ang": 1.443, "bond_order": 0.24}, {"atoms": "O8–H19", "length_ang": 1.058, "bond_order": 0.59}, {"atoms": "O8–H24", "length_ang": 1.06, "bond_order": 0.59}]}, "the products' complex"], "barrier_at_25_C_kJ_per_mol": {"ωB97M-V": 135.3, "PBE0-D3(BJ)": 120.3, "r²SCAN-D4": 92.7, "LC-ωPBE-D3(BJ)": 152.3, "CCSD(T)": 141.1, "ωB97M-V in C-PCM": 146.1}}, "net_reaction": {"about": "That bond's reaction with the neutral reagent, between separate molecules in the continuum with no explicit water, each at 1 mol/L but for water, which is pure. The path's own products may differ from these, as by taking up water. Against eight measured equilibria, ωB97M-V's net reactions are 28 kJ/mol (109%) too favourable for the four in which HF replaces a borate's OH, and 6 (47%) off on average for the rest.", "smiles": "OO + [GeH3][SiH2][GeH3] >> O + [GeH3][O][SiH2][GeH3]", "free_energy_at_25_C_kJ_per_mol": {"ωB97M-V": -418.2, "PBE0-D3(BJ)": -396.6, "r²SCAN-D4": -407.6, "LC-ωPBE-D3(BJ)": -411.7, "CCSD(T)": -424.5, "ωB97M-V in C-PCM": -415.4}, "energy_without_thermal_terms_by_ωB97M-V_kJ_per_mol": -431.8}, "starts_in_the_search": 7740, "series": ["Si–GeH₃, with H or GeH₃ on the centre, in which what changes is the number of GeH₃ groups on the centre", "Si(GeH₃)–GeH₃, with H or OH on the centre, in which what changes is the number of OH groups on the centre", "Si(GeH₃)–GeH₃, with H or F on the centre, in which what changes is the number of F groups on the centre", "MH₂ with two M′H₃ groups, one of which leaves, in which what changes is the elements M and M′", "SiH₂(GeH₃)–GeH₃ with each etchant"], "structures_ang": {"the separate cluster": ["Ge -1.961 -0.333 0.190", "Si 0.163 0.576 0.803", "Ge 1.845 -0.081 -0.761", "H -2.370 0.162 -1.212", "H -1.897 -1.874 0.157", "H -3.062 0.081 1.189", "H 0.534 0.108 2.167", "H 0.075 2.062 0.844", "H 1.973 -1.617 -0.805", "H 3.225 0.506 -0.394", "H 1.476 0.410 -2.177"], "the reactants' complex": ["Ge 1.064 2.781 -0.454", "Si 1.659 0.524 -0.967", "Ge 0.347 -0.290 -2.793", "O -0.465 -1.695 3.254", "O 0.492 -2.233 2.318", "O -0.533 0.901 2.544", "O -1.958 0.275 0.310", "O -1.074 -2.363 0.064", "H -0.468 2.939 -0.396", "H 1.645 3.221 0.908", "H 1.601 3.740 -1.537", "H 3.103 0.456 -1.322", "H 1.445 -0.336 0.225", "H 0.917 0.198 -4.141", "H 0.315 -1.835 -2.814", "H -1.107 0.212 -2.680", "H -0.447 -0.717 3.046", "H -0.048 -2.345 1.494", "H 0.341 1.254 2.319", "H -0.998 0.780 1.678", "H -1.674 -0.650 0.133", "H -1.795 0.753 -0.517", "H -0.583 -2.540 -0.755", "H -1.779 -3.030 0.084"], "saddle 1": ["Ge 0.382 -0.504 -3.933", "Si 0.563 0.271 -1.542", "Ge -1.007 -1.378 -0.756", "O 0.692 0.822 0.331", "O 1.621 1.927 0.519", "O -0.817 0.095 3.600", "O 1.121 -0.687 2.386", "O -1.486 1.684 1.685", "H 1.290 0.306 -4.922", "H -1.025 -0.405 -4.613", "H 0.797 -1.983 -4.237", "H 0.114 1.649 -1.885", "H 2.036 0.032 -1.515", "H -1.387 -1.369 0.743", "H -0.462 -2.792 -1.073", "H -2.325 -1.236 -1.555", "H 1.003 -0.160 1.519", "H 2.491 1.500 0.407", "H -1.183 0.763 2.915", "H -0.557 0.601 4.389", "H 0.142 -0.329 3.072", "H 1.025 -1.626 2.154", "H -0.735 1.409 1.091", "H -2.293 1.409 1.223"], "intermediate 1": ["Ge -1.459 2.160 1.716", "Si -0.570 1.943 -0.497", "Ge -1.393 0.142 -1.865", "O 1.783 1.021 1.071", "O 0.741 0.492 0.205", "O 2.125 -1.085 -1.374", "O -0.040 -1.695 1.430", "O 1.320 -3.084 -0.129", "H -1.592 3.638 2.162", "H -0.640 1.442 2.821", "H -2.888 1.566 1.786", "H 0.671 2.694 -0.833", "H -1.555 2.959 -1.115", "H -0.861 0.263 -3.317", "H -1.087 -1.306 -1.418", "H -2.935 0.256 -1.968", "H 1.340 1.070 1.939", "H 1.604 -0.402 -0.841", "H 1.719 -2.292 -0.722", "H 1.766 -1.046 -2.275", "H -0.991 -1.832 1.301", "H 0.172 -0.808 0.994", "H 2.054 -3.517 0.341", "H 0.713 -2.579 0.587"], "saddle 2": ["Ge 1.690 0.415 -1.296", "Si -0.367 1.575 -0.861", "Ge -1.850 0.327 -2.508", "O -1.499 1.000 1.678", "O -1.573 0.726 0.139", "O 2.373 -0.533 2.415", "O -1.056 -2.086 0.328", "O -0.156 -1.026 2.473", "H 1.886 0.063 -2.792", "H 1.751 -0.937 -0.538", "H 2.953 1.202 -0.855", "H 0.032 2.404 0.366", "H -0.384 2.745 -1.820", "H -1.188 0.566 -3.902", "H -2.067 -1.214 -2.442", "H -3.286 0.915 -2.663", "H -0.391 -2.343 -0.331", "H 2.713 -0.696 1.519", "H 0.850 -0.841 2.450", "H 2.888 -1.121 2.992", "H -0.938 1.807 1.676", "H -1.340 -1.184 0.058", "H -0.650 -0.152 2.246", "H -0.392 -1.611 1.668"], "the products' complex": ["Ge 0.726 0.236 2.731", "Si -1.444 -0.211 1.815", "Ge -1.518 1.891 -0.576", "O -1.541 0.247 0.230", "O 2.189 0.343 -0.856", "O 1.534 -2.262 -0.210", "O -0.835 -1.746 -1.586", "O 0.589 0.076 -3.087", "H 0.637 0.537 4.244", "H 1.689 -0.955 2.549", "H 1.362 1.462 2.041", "H -1.742 -1.664 1.868", "H -2.471 0.514 2.613", "H -2.486 2.771 0.230", "H -1.998 1.607 -2.002", "H -0.071 2.395 -0.512", "H -1.204 -1.073 -0.974", "H 1.750 0.947 -0.237", "H 1.395 -2.330 0.747", "H 1.830 -1.329 -0.353", "H -0.036 -2.065 -1.104", "H 0.004 -0.591 -2.645", "H 1.629 0.363 -1.670", "H 0.012 0.836 -3.258"], "saddle 3": ["Ge 1.123 0.867 -1.670", "Si -0.659 1.621 -0.237", "Ge -2.552 0.302 -1.330", "O -0.474 0.415 2.367", "O -1.212 0.429 0.975", "O -0.643 -2.210 0.637", "O 2.143 0.028 1.899", "O 1.854 -2.086 0.596", "H 1.049 1.478 -3.093", "H 1.108 -0.668 -1.879", "H 2.538 1.206 -1.129", "H 0.084 2.395 0.833", "H -1.229 2.838 -0.942", "H -2.531 0.765 -2.823", "H -2.573 -1.254 -1.413", "H -3.983 0.682 -0.839", "H 1.198 0.272 2.099", "H -1.034 -2.523 -0.195", "H 0.801 -2.183 0.569", "H -0.926 -1.261 0.710", "H -0.747 1.275 2.734", "H 2.482 0.737 1.328", "H 2.146 -1.937 -0.322", "H 2.038 -1.186 1.127"]}, "run_times": ["search by a learned potential (OrbMol-v2) plus a model of solvation (24 atoms): 924 s on 32 vCPUs (Intel Xeon).", "convergence of saddles, with the descents to their ends, by B3LYP-D4 in C-PCM water, in PySCF, 3 runs (24 atoms): 598 to 1,288 s each on 8 vCPUs (AMD EPYC, Intel Xeon).", "relaxation of the lowest candidates by B3LYP-D4 in C-PCM water, in PySCF, 3 runs (24 atoms): 338 to 372 s each on 8 vCPUs (AMD EPYC).", "vibrations by B3LYP-D4 in C-PCM water, in PySCF, 6 runs (24 atoms): 592 to 810 s each on 16 vCPUs (AMD EPYC, Intel Xeon).", "search by a learned potential (OrbMol-v2) plus a model of solvation, 3 runs (11 to 13 atoms): 15 to 121 s each on 16 vCPUs (AMD EPYC, Intel Xeon).", "relaxation of the lowest candidates by B3LYP-D4 in C-PCM water, in PySCF, 5 runs (3 to 13 atoms): 17 to 137 s each on 4 vCPUs (AMD EPYC).", "vibrations by B3LYP-D4 in C-PCM water, in PySCF, 5 runs (3 to 13 atoms): 7 to 320 s each on 4 vCPUs (AMD EPYC, Intel Xeon).", "search by a learned potential (OrbMol-v2) plus a model of solvation, 2 runs (3 to 4 atoms): 10 to 60 s each on 4 vCPUs (AMD EPYC).", "def2-TZVPD single points in PySCF, in four functionals in SMD water, and in ωB97M-V also in C-PCM and a vacuum, 11 runs (3 to 24 atoms): 18 to 1,128 s each on 4 vCPUs (AMD EPYC, Intel Xeon)."]}